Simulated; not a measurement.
{"formula": "InGaN2", "space_group": "I-42d", "property": "shifts of the vibrations at Γ with pressure", "method": {"name": "harmonic modes at Γ, from force constants by perturbation theory in r²SCAN, in cells with 2% less and more volume, with the shape and atoms relaxed", "program": "The DFT code, with our own scripts for the modes and their slopes", "known_error": "In our tests on 14 insulators without moments, half of 62 measured slopes, all under 10 cm⁻¹ per GPa, were met within 0.4, and nine in ten within 1.1."}, "notes": ["A Grüneisen parameter is −d ln ν/d ln V, and a slope is that times the frequency over the bulk modulus, both at zero pressure and 0 K.", "In our tests, two codes' Grüneisen parameters differed by up to 0.15 for lines above 170 cm⁻¹, and mostly by up to 0.4 for those from 90 to 150, and none under 90 was compared. For a line near 90 cm⁻¹ that pressure softens fast, they were −5.9 and −4.4.", "Polar modes are taken at their transverse frequencies."], "structure": {"cell": {"a": 4.771, "c": 9.364}, "sites": [["In", "4a", 0, 0, 0], ["Ga", "4b", 0, 0, 0.5], ["N", "8d", 0.2863, 0.25, 0.125]], "relaxed_in": "r²SCAN", "starting_structure": "a calculated one from the Alexandria database"}, "values": {"highest_mode_slope_cm-1_per_GPa": 5.7, "highest_mode_gruneisen_parameter": 1.46, "least_gruneisen_parameter_of_modes_from_50_cm-1": 0.0, "modes": [{"frequency_cm-1": 142, "symmetry": "E", "allowed_in": "Raman and infrared", "gruneisen_parameter": 0.0, "slope_cm-1_per_GPa": 0.0, "kinetic_energy_and_motion": "In 84%"}, {"frequency_cm-1": 158, "symmetry": "B1", "allowed_in": "Raman", "gruneisen_parameter": 0.5, "slope_cm-1_per_GPa": 0.5, "kinetic_energy_and_motion": "In 78%, Ga 19%"}, {"frequency_cm-1": 166, "symmetry": "B2", "allowed_in": "Raman and infrared", "gruneisen_parameter": 0.6, "slope_cm-1_per_GPa": 0.6, "kinetic_energy_and_motion": "Ga 54%, In 41%"}, {"frequency_cm-1": 206, "symmetry": "E", "allowed_in": "Raman and infrared", "gruneisen_parameter": 0.57, "slope_cm-1_per_GPa": 0.7, "kinetic_energy_and_motion": "Ga 68%, In 27%"}, {"frequency_cm-1": 257, "symmetry": "E", "allowed_in": "Raman and infrared", "gruneisen_parameter": 1.17, "slope_cm-1_per_GPa": 1.8, "kinetic_energy_and_motion": "Ga 73%, In 26%"}, {"frequency_cm-1": 295, "symmetry": "B1", "allowed_in": "Raman", "gruneisen_parameter": 1.08, "slope_cm-1_per_GPa": 1.9, "kinetic_energy_and_motion": "Ga 79%, In 20%"}, {"frequency_cm-1": 486, "symmetry": "B2", "allowed_in": "Raman and infrared", "gruneisen_parameter": 1.41, "slope_cm-1_per_GPa": 4.1, "kinetic_energy_and_motion": "N 86%"}, {"frequency_cm-1": 498, "symmetry": "E", "allowed_in": "Raman and infrared", "gruneisen_parameter": 1.46, "slope_cm-1_per_GPa": 4.4, "kinetic_energy_and_motion": "N 87%"}, {"frequency_cm-1": 532, "symmetry": "E", "allowed_in": "Raman and infrared", "gruneisen_parameter": 1.47, "slope_cm-1_per_GPa": 4.7, "kinetic_energy_and_motion": "N 93%"}, {"frequency_cm-1": 572, "symmetry": "A2", "allowed_in": "neither Raman nor infrared", "gruneisen_parameter": 1.26, "slope_cm-1_per_GPa": 4.4, "kinetic_energy_and_motion": "N 100%"}, {"frequency_cm-1": 586, "symmetry": "A1", "allowed_in": "Raman", "gruneisen_parameter": 1.42, "slope_cm-1_per_GPa": 5.0, "kinetic_energy_and_motion": "N 100%"}, {"frequency_cm-1": 600, "symmetry": "E", "allowed_in": "Raman and infrared", "gruneisen_parameter": 1.64, "slope_cm-1_per_GPa": 5.9, "kinetic_energy_and_motion": "N 95%; stretches Ga–N"}, {"frequency_cm-1": 613, "symmetry": "B1", "allowed_in": "Raman", "gruneisen_parameter": 1.35, "slope_cm-1_per_GPa": 5.0, "kinetic_energy_and_motion": "N 97%; stretches Ga–N"}, {"frequency_cm-1": 627, "symmetry": "B2", "allowed_in": "Raman and infrared", "gruneisen_parameter": 1.47, "slope_cm-1_per_GPa": 5.6, "kinetic_energy_and_motion": "N 95%; stretches Ga–N"}, {"frequency_cm-1": 649, "symmetry": "A2", "allowed_in": "neither Raman nor infrared", "gruneisen_parameter": 1.46, "slope_cm-1_per_GPa": 5.7, "kinetic_energy_and_motion": "N 100%; stretches Ga–N"}], "bulk_modulus_GPa": 166, "percent_change_of_axes_for_1_percent_of_volume": {"a": 0.32, "c": 0.36}}, "ground_state": {"method": "r²SCAN", "program": "dft", "energy_above_hull_meV_per_atom": 33, "magnetic_order": "none"}, "notes_on_the_results": {"notes": ["A separate calculation of its harmonic spectrum, by frozen waves, found no imaginary mode at its own wavevectors.", "The remaining notes are on the crystal's structure and ground state.", "At its size, the gap in r²SCAN is typically 20 to 40% too narrow, by our tests, and can be under half the real one."]}, "run_times": {"this_property": ["r²SCAN relaxation in a fixed cell, 5 runs (8 atoms, 400 k-points): from 9 s (1 step) to 16 s (2 steps) on 4 vCPUs (AMD EPYC), summing to 61 s.", "r²SCAN DFPT Γ-point phonons with their ground state, 3 runs (8 atoms, 400 k-points): 23 to 40 s each on 16 vCPUs (AMD EPYC), summing to 92 s.", "Together these used 29 vCPU-minutes."]}}